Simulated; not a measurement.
{"formula": "USb", "space_group": "Pm-3m", "property": "magnetic ground state among collinear orders", "method": {"name": "r²SCAN+rVV10", "program": "dft", "known_error": "On compounds of Ce, Yb and the actinides in our tests, it told rightly whether a magnet has a net moment or is an antiferromagnet in 29 of 41, and gave moments to 30 of 43 that have no magnetic order."}, "notes": ["The moments are spins alone, and a site's is that within a sphere whose radius is about 0.4 of its atom's shortest bond.", "The values with spin–orbit coupling rest on a further run, with no atom moved and the spins started along c. All the others leave it out.", "The polarisation is averaged over about 0.1 eV.", "A partly filled 5f shell has several states in r²SCAN, and a calculation can end in one that is up to 0.1 eV per atom above the lowest, with another gap and another ranking of the magnetic orders. In our tests, r²SCAN's volumes for metals with moments on uranium ran from 4% too small to 7% too large.", "The moments on uranium are the spins alone, without the orbital moment, which opposes the spin and is usually as large or larger. The real moments on uranium, and their order, may be quite different, and in many such metals they vanish.", "The fillings of the 5f orbitals in these states weren't compared, so some of the difference between them may not be a coupling of the spins.", "DFT can miss strong correlation in the 5f bands of uranium, so the real states at the Fermi level may be quite different.", "r²SCAN+rVV10 can give a metal moments that are too large, or that the real one lacks, and can choose the wrong order."], "caution": "Some of these results are doubtful; see the notes after them.", "structure": {"cell": {"a": 3.738}, "sites": [["U", "1a", 0, 0, 0], ["Sb", "1b", 0.5, 0.5, 0.5]], "relaxed_in": "r²SCAN+rVV10", "starting_structure": "a calculated one from the Materials Project"}, "values": {"magnetic_order": "ferromagnetic", "kind_of_order_is_decided_in_this_method": true, "net_moment_μB_per_formula_unit": 3.01, "magnetisation_T": 0.67, "site_moments_μB": {"U": 2.69, "Sb": -0.23}, "spin_polarisation_at_fermi_level_percent": 56, "with_spin_orbit": {"sizes_of_spin_moments_μB": {"U": 2.55, "Sb": 0.21}, "net_spin_moment_μB_per_formula_unit": 2.93}, "without_it_on_the_same_k_points": {"sizes_of_spin_moments_μB": {"U": 2.69, "Sb": 0.23}, "net_spin_moment_μB_per_formula_unit": 3.01}, "list_of_orders": [{"order": "parallel spins", "energy_meV_per_magnetic_atom": 0}, {"order": "spins opposed in 1/6 of the U–U pairs at 3.74 Å", "energy_meV_per_magnetic_atom": 81}, {"order": "spins opposed in 1/3 of the U–U pairs at 3.74 Å", "energy_meV_per_magnetic_atom": 169}, {"order": "spins opposed in 2/3 of the U–U pairs at 3.74 Å", "energy_meV_per_magnetic_atom": 402}, {"order": "spins opposed in all of the U–U pairs at 3.74 Å", "energy_meV_per_magnetic_atom": 470}]}, "measured": ["Measured on USb (Fm-3m): ordered moment 2.8 μB (for U).", "Measured on USb (Fm-3m): ordered moment 2.73 μB (for U).", "Measured on USb (NaCl type, Fm-3m): ordered moment 2.8 μB (for U)."], "ground_state": {"method": "r²SCAN+rVV10", "program": "dft", "energy_above_hull_meV_per_atom": null}, "notes_on_the_results": {"notes": ["By their coarse meshes of k-points, the list's energies can be several meV off.", "This is the lowest state found from six collinear starts. The list's distances and energies, per U, are from rougher runs with fewer k-points, on the structure relaxed from parallel spins. With the two compared states relaxed and with the full k-points, the best other state of short period lies 141 meV per U higher. An order that turns over less often, as with two layers up and two down, lies closer to parallel spins, at +65 meV per U with the full k-points, but isn't counted as the best other state. The list leaves out the state without moments, which lies at +1264."]}}